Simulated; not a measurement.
{"stack_from_the_bottom_up": "Ir(111) | one sheet of 2H-MoS2 | Ir(111)", "subject": "The electrical resistance and the adhesion of a thin crystalline layer between two conductors, as at the floor of a via in a chip's wiring.", "series": ["Conductors on both sides of one sheet of 2H-MoS2 (what changes is the conductor, and with it the match of the lattices)", "Liners between two crystals of Ir(111) (what changes is the liner, which is one sheet, a film of about 1 nm, or a few such films)"], "method": {"structure": "Plane-wave PAW r²SCAN+rVV10 in our DFT code, at 0 K, with a smooth cutoff centred on 570 eV and no spin–orbit coupling. The slab has 49 atoms and 26 Å², with vacuum beyond it and a dipole correction. Its crystals share one plane lattice, at which each bulk was relaxed along the normal. Each lead's outer planes keep that bulk's spacing, and the upper ones move as one block. The rest was relaxed with 28 k-points in the plane and 0.2 eV of Gaussian smearing, without spin.", "search": "The learned potentials PET-MAD-XS and PET-MAD proposed forms, in 360 relaxations and short anneals. Those varied each crystal's translation and twin, and the number of each lead's atoms at its face (by whole formula units), which come from or go to its bulk. 2 of 2 independent searches ended within 0.01 J/m² of PET-MAD's lowest. r²SCAN+rVV10 relaxed 6 forms, and the lowest that kept both leads' crystals whole is given, whose start PET-MAD had put 0.01 J/m² over its own. The faces, their terminations and orientation, and the repeat were chosen, and not searched. The interfaces were kept sharp, so mixing and reaction weren't tried.", "resistance": "Landauer transmission at zero bias between two semi-infinite perfect crystals, from plane-wave PAW DFT in our DFT code, in r²SCAN, PBEsol, LAK (the meta-GGA of Lebeda, Aschebrock and Kümmel) and PBEsol+SOC (with spin–orbit coupling), all on one structure. The junction's potential comes from a slab of 89 atoms, with about 15 Å or more of each crystal, k-points that span 38 Å or more, a Gaussian smearing of 0.1 eV and no search for lower electronic states. Each crystal's potential comes from a bulk run of its own. The plane waves fade out smoothly around 570 eV in r²SCAN, 330 eV in PBEsol, 570 eV in LAK and 330 eV in PBEsol+SOC. The conductance per area, G, is averaged over the electrons' energies at 300 K, with the atoms at rest, and is summed over 202 inequivalent k-points in r²SCAN, on a fixed mesh of 20×20. With G₁ and G₂ the perfect crystals' ballistic conductances, the specific resistance is 1/G − (1/G₁ + 1/G₂)/2, a formula that takes the arriving electrons' directions to be randomised. 1 fΩ m² is 10⁻¹⁵ Ω m².", "adhesion": "The work of adhesion parts two materials. A bare lead is left with a perfect, pure face, for which any atoms come from or go to its bulk, and a film stays on its other side. The stack has the same layers from both ends, so only its upper side was parted. Each half keeps the stack's plane lattice, and was shaken and relaxed by r²SCAN+rVV10, with no search for reconstructions. The energies are single points with 66 k-points and 0.15 eV of smearing, extrapolated to none, each with a search for lower electronic states, which tries other magnetic orders in r²SCAN+rVV10 only. rev-vdW-DF2 and vdW-DF-cx use r²SCAN+rVV10's structures, scaled evenly to their own mean volume of the two leads."}, "checks_and_errors": {"resistance": "This method missed its lab check. On sharp joins of 27 pairs of elemental metals, the main method differed from the resistances measured in cold, mostly sputtered multilayers by a factor of 1.8 on average, with 16 too high, and several off by over threefold. A magnet counted by a quarter of the sum of its two spins' resistances. Without the 4 pairs that mix most in those samples the mean factor was 1.6. Where two pairs' measurements differ by over 75%, it ordered them rightly 83% of the time. Through a layer of h-BN it was many orders of magnitude under the one measurement, whose transferred sheet may not have been in clean contact. We found no usable measurement for a conducting liner, a residue or a compound's join. As a second code, SIESTA with TBtrans repeated 88 of our smaller junctions in PBEsol, on the same structures and by the same formula. Of those, 53 had a liner or residue, and 81 were drawn at random. It gave no result on 2 more. It hadn't finished 2 more. Our DFT code's whole resistance differed from SIESTA's by a median 1.9%, and by at most 17%.", "adhesion": "Works of adhesion missed our lab check, on 12 similar pairs, nearly all with Cu. Clean cells at 0 K differed from the measurements, most of which were made hot, by 99% of their size on average (10 too high).", "our_tests_of_these_stacks": "In 12 stacks, longer leads with refined k-points moved the resistance by under 4%, but by 9% through graphene. In eight, denser k-points moved the work by under 1%. Relaxing 4 Å more of each lead moved the work by up to 3%, and the resistance by up to 4% in six joins and by 5, 9 and 21% through three crystalline films. In 11 such stacks drawn at random, a search of twice the effort from another seed found a form over 0.01 J/m² lower once, by 0.08 J/m². The match matters more: Mo(001) | TiN(001) | Mo(001) had about three times the resistance and twice the adhesion with Mo[100] along TiN[110], atom for atom, as with their cube axes aligned, at 8:9 cells.", "limits": "The film has no vacancies or grain boundaries, and its atoms are at rest, so it lacks a real film's own resistivity, and its resistance needn't rise with its thickness. A real liner is often amorphous, off its formula or oxidised. A small repeat has no widely spaced misfit dislocations, and fixes the crystals' orientation and strain."}, "layers_in_r²SCAN+rVV10": {"lower Ir": {"crystal": "fcc", "surface_cells": 4, "principal_strains_in_the_plane_percent": [0.7, 0.7], "strain_along_the_normal_percent": -0.3}, "2H-MoS2": {"crystal": "2H", "surface_cells": 3, "principal_strains_in_the_plane_percent": [-0.7, -0.7], "height_from_its_lowest_atom_to_its_highest_A": 3.16, "mean_and_largest_distance_of_an_atom_from_its_crystal's_site_A": [0.1, 0.13], "least_angle_between_its_closest_rows_and_those_of_the_crystal_below_deg": 30}, "upper Ir": {"crystal": "fcc", "surface_cells": 4, "principal_strains_in_the_plane_percent": [0.7, 0.7], "strain_along_the_normal_percent": -0.3, "least_angle_between_its_closest_rows_and_those_of_the_crystal_below_deg": 30, "orientation": "the lower lead's"}, "atoms_added_to_the_lower_and_the_upper_lead's_perfect_face": [0, 0]}, "resistance": {"by_method": {"r²SCAN": {"specific_resistance_fOhm_m2": 1.84, "conductance_per_fOhm_m2": 0.4202, "perfect_crystal's_ballistic_conductance_per_fOhm_m2": 1.86, "percent_of_channels_reflected": 77.5, "change_in_the_resistance_on_every_other_k_point_percent": 5.4}, "PBEsol": {"specific_resistance_fOhm_m2": 1.8, "conductance_per_fOhm_m2": 0.4296, "perfect_crystal's_ballistic_conductance_per_fOhm_m2": 1.89, "percent_of_channels_reflected": 77.2, "change_in_the_resistance_on_every_other_k_point_percent": 3.3}, "LAK": {"specific_resistance_fOhm_m2": 1.87, "conductance_per_fOhm_m2": 0.4144, "perfect_crystal's_ballistic_conductance_per_fOhm_m2": 1.84, "percent_of_channels_reflected": 77.4, "change_in_the_resistance_on_every_other_k_point_percent": 5.1}, "PBEsol+SOC": {"specific_resistance_fOhm_m2": 1.78, "conductance_per_fOhm_m2": 0.4284, "perfect_crystal's_ballistic_conductance_per_fOhm_m2": 1.81, "percent_of_channels_reflected": 76.3, "change_in_the_resistance_on_every_other_k_point_percent": -1.0}}, "range_across_methods_as_percent_of_their_mean": 4.8, "what_it_adds_to_a_via_of_10_by_10_nm_in_r²SCAN_ohm": 18.4}, "adhesion": {"2H-MoS2 | upper Ir": {"work_of_adhesion_J_m2": {"r²SCAN+rVV10": 1.55, "rev-vdW-DF2": 1.31, "vdW-DF-cx": 1.53}, "work_functions_of_the_parted_faces_in_r²SCAN+rVV10_eV": {"lower half": 4.89, "upper half": 5.64}}}, "with_copper_for_comparison": {"Cu(111) | one sheet of 2H-MoS2 | Cu(111)": {"specific_resistance_fOhm_m2": {"r²SCAN": 2.29, "PBEsol": 2.54, "LAK": 2.0}, "work_of_adhesion_J_m2": {"r²SCAN+rVV10": 1.05, "rev-vdW-DF2": 0.84, "vdW-DF-cx": 1.01}}}, "bonds_and_charges_in_r²SCAN+rVV10": {"lower Ir | 2H-MoS2": {"spacing_of_the_two_first_layers_A": 2.28, "their_ranges_of_heights_A": [0.11, 0.0], "pairs_of_the_two_materials": {"Ir-S": {"shortest_A": 2.36, "within_2.95_A": {"per_nm2": 11.6, "mean_A": 2.36}}, "Ir-Mo": {"shortest_A": 3.87}}, "atoms_at_the_interface": {"lower Ir": {"Ir": {"atoms": 4, "mean_bader_charge_e": 0.02}}, "2H-MoS2": {"S": {"atoms": 3, "mean_bader_charge_e": -0.67}}}}, "2H-MoS2 | upper Ir": {"spacing_of_the_two_first_layers_A": 2.28, "their_ranges_of_heights_A": [0.0, 0.11], "pairs_of_the_two_materials": {"S-Ir": {"shortest_A": 2.36, "within_2.95_A": {"per_nm2": 11.6, "mean_A": 2.36}}, "Mo-Ir": {"shortest_A": 3.87}}, "atoms_at_the_interface": {"2H-MoS2": {"S": {"atoms": 3, "mean_bader_charge_e": -0.67}}, "upper Ir": {"Ir": {"atoms": 4, "mean_bader_charge_e": 0.02}}}}, "the leads' deeper relaxed planes": {"lower Ir": {"Ir": {"atoms": 8, "mean_bader_charge_e": 0.02}}, "upper Ir": {"Ir": {"atoms": 8, "mean_bader_charge_e": 0.02}}}, "net_bader_charge_e_per_nm2": {"lower Ir": 0.8, "2H-MoS2": -1.6, "upper Ir": 0.8}}, "structure": {"about": "The relaxed slab. Its first 8 atoms and its next 8 are perfect crystal, which the lower and the upper lead continue.", "cell_A": [[5.4592, 0.0, 0.0], [-2.7296, 4.7278, 0.0], [0.0, 0.0, 39.0]], "atoms_A": [["Ir", 0.0, 3.152, 8.706], ["Ir", 1.365, 0.788, 8.706], ["Ir", 2.73, 3.152, 8.706], ["Ir", 4.094, 0.788, 8.706], ["Ir", -1.365, 3.94, 6.5], ["Ir", 0.0, 1.576, 6.5], ["Ir", 1.365, 3.94, 6.5], ["Ir", 2.73, 1.576, 6.5], ["Ir", -1.36, 2.357, 29.596], ["Ir", -2.725, 4.721, 29.596], ["Ir", 1.369, 2.357, 29.596], ["Ir", 0.004, 4.721, 29.596], ["Ir", 0.004, 1.569, 31.802], ["Ir", -1.36, 3.933, 31.802], ["Ir", 2.734, 1.569, 31.802], ["Ir", 1.369, 3.933, 31.802], ["Ir", 4.097, 0.786, 15.209], ["Ir", 2.764, 3.084, 15.323], ["Ir", 1.293, 0.789, 15.322], ["Ir", 0.042, 3.212, 15.322], ["Ir", 2.715, 1.554, 13.102], ["Ir", 1.393, 3.936, 13.103], ["Ir", -0.008, 1.601, 13.102], ["Ir", -1.363, 3.938, 13.1], ["Ir", 1.366, 2.363, 10.912], ["Ir", 2.731, -0.001, 10.894], ["Ir", -1.364, 2.363, 10.895], ["Ir", 0.001, 0.0, 10.895], ["S", 3.107, 2.455, 17.57], ["S", 0.412, 3.818, 17.571], ["S", 0.579, 0.802, 17.571], ["Mo", 1.366, 2.359, 19.226], ["Mo", -1.364, 3.934, 19.151], ["Mo", 4.095, 0.782, 19.076], ["S", 3.308, 2.338, 20.731], ["S", 0.412, 4.051, 20.732], ["S", 0.377, 0.686, 20.731], ["Ir", 0.042, 4.661, 22.979], ["Ir", 1.367, 2.358, 23.093], ["Ir", 0.035, 0.061, 22.98], ["Ir", 4.022, 2.356, 22.981], ["Ir", 1.394, 3.937, 25.199], ["Ir", 2.721, 1.544, 25.2], ["Ir", -1.363, 3.933, 25.202], ["Ir", -0.013, 1.592, 25.2], ["Ir", 2.733, 3.145, 27.407], ["Ir", 4.098, 0.781, 27.391], ["Ir", 0.004, 3.146, 27.407], ["Ir", 1.368, 0.783, 27.408]]}, "run_times": ["r²SCAN+rVV10 relaxation of a bulk crystal, in our DFT code, 2 runs (1 to 6 atoms): 9 to 18 s each on 16 vCPUs (AMD EPYC).", "r²SCAN+rVV10 relaxation of the bulk crystals on their common plane lattice, in our DFT code (6 atoms): 45 s on 16 vCPUs (AMD EPYC).", "search for the stack's forms with the learned potentials PET-MAD-XS and PET-MAD, 2 runs (49 atoms): 228 to 247 s each on 16 vCPUs (AMD EPYC, Intel Xeon).", "r²SCAN+rVV10 relaxation of the stack, in our DFT code, 6 runs (47 to 49 atoms): 435 to 608 s each on 16 vCPUs (AMD EPYC).", "r²SCAN+rVV10 single point of a strained bulk crystal, in our DFT code (1 atoms): 29 s on 16 vCPUs (AMD EPYC).", "r²SCAN+rVV10 single point, in our DFT code (49 atoms): 66 s on one H200.", "r²SCAN+rVV10 relaxation of one of the parted halves, in our DFT code, 2 runs (20 to 29 atoms): 57 to 68 s each on 16 vCPUs (AMD EPYC).", "r²SCAN+rVV10 single point, in our DFT code, 2 runs (20 to 29 atoms): 545 to 953 s each on 16 vCPUs (AMD EPYC).", "rev-vdW-DF2 relaxation of a bulk crystal, in our DFT code (1 atoms): 8 s on 16 vCPUs (AMD EPYC).", "rev-vdW-DF2 single point, in our DFT code, 2 runs (20 to 29 atoms): 178 to 315 s each on 16 vCPUs (AMD EPYC).", "vdW-DF-cx relaxation of a bulk crystal, in our DFT code (1 atoms): 12 s on 16 vCPUs (AMD EPYC).", "vdW-DF-cx single point, in our DFT code, 2 runs (20 to 29 atoms): 160 to 274 s each on 16 vCPUs (AMD EPYC).", "rev-vdW-DF2 single point, in our DFT code (49 atoms): 21 s on one H200.", "vdW-DF-cx single point, in our DFT code (49 atoms): 27 s on one H200.", "r²SCAN transmission in our DFT code (89 atoms): 41 s on one H200.", "PBEsol transmission in our DFT code (89 atoms): 38 s on one H200.", "LAK transmission in our DFT code (89 atoms): 48 s on one H200.", "PBEsol+SOC transmission in our DFT code (89 atoms): 127 s on one H200."]}